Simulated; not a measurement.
{"formula": "Sc2PdGe2", "space_group": "P4/mbm", "property": "band gap", "method": {"name": "HSE06, without phonons or spin–orbit coupling", "program": "dft", "known_error": "In our tests HSE06 closed several narrow gaps, of up to 0.3 eV, and an optical one of 0.75 eV. A zero can also be false where the real crystal has a lower symmetry."}, "values": {"band_gap_eV": 0.0}, "structure": {"cell": {"a": 6.57, "c": 4.136}, "sites": [["Sc", "4g", 0.1694, 0.6694, 0], ["Pd", "2b", 0, 0, 0.5], ["Ge", "4h", 0.3624, 0.8624, 0.5]], "relaxed_in": "r²SCAN", "starting_structure": "a calculated one from the Alexandria database"}, "ground_state": {"method": "r²SCAN", "program": "dft", "energy_above_hull_meV_per_atom": 27, "band_gap_eV": 0.0, "magnetic_order": "none"}, "run_times": {"this_property": ["HSE06 single point with band energies (10 atoms, 108 k-points, bands at 11 k-points): 34 s on 16 vCPUs (AMD EPYC)."]}}